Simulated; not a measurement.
{"formula": "NiPNO5", "space_group": "Pmn2_1", "property": "effective masses", "method": {"name": "r²SCAN+U+rVV10 without spin–orbit coupling or phonons, as the bare bands' conductivity masses, averaged over each edge's carriers at 300 K", "program": "The DFT code and BoltzTraP2 26.3.1"}, "notes": ["The layers lie in the ac plane.", "A carrier's mass is the harmonic mean over directions.", "The distance to the next band is the least at one k-point, among the states within 0.1 eV of the edge.", "The masses are averaged over magnetic domains.", "The moments are held in their order, which a real crystal may have lost at 300 K. Another order, even of nearly the same energy, can halve or double a heavy mass.", "Values are capped at 50 mₑ. A heavier mass is only rough, and the interpolation's noise can make it far too light.", "These masses can depend strongly on the U, and with the same U two codes differed by a quarter in one of our tests. Real carriers in such a crystal may hop as small polarons, which are left out.", "The remaining notes are on the crystal's structure and ground state.", "In our tests on oxides of divalent Mn or Ni, the gap in r²SCAN with a U was mostly too narrow, by up to 1.8 eV.", "r²SCAN+U+rVV10 can choose the wrong magnetic order, or give one to a crystal that really has none."], "caution": "Some of these results are doubtful; see the notes after them.", "structure": {"cell": {"a": 6.095, "b": 6.977, "c": 5.201}, "sites": [["Ni", "2a", 0, 0.1544, 0], ["P", "2a", 0, 0.88, 0.4922], ["N", "2a", 0, 0.6972, 0.9879], ["O", "2a", 0, 0.0742, 0.3617], ["O", "2a", 0, 0.5656, 0.8687], ["O", "2a", 0, 0.9197, 0.794], ["O", "4b", 0.2042, 0.758, 0.4404]], "relaxed_in": "r²SCAN+U+rVV10 (U = 2.4 eV on Ni)", "starting_structure": "a calculated one from the Alexandria database"}, "values": {"electron_mass_mₑ": 13, "electron_masses_by_direction_mₑ": {"along c": 4.3, "along b": "over 50", "along a": "over 50"}, "electron_mass_within_layers_mₑ": 8.5, "electron_density_of_states_mass_mₑ": 26, "effective_density_of_conduction_states_at_300_K_per_cm3": 3.2e+21, "distance_to_the_next_conduction_band_of_its_spin_eV": 0.0, "hole_mass_mₑ": 17, "hole_masses_by_direction_mₑ": {"along c": 7.9, "along a": 27, "along b": "over 50"}, "hole_mass_within_layers_mₑ": 12, "hole_density_of_states_mass_mₑ": 11, "effective_density_of_valence_states_at_300_K_per_cm3": 9e+20, "distance_to_the_next_valence_band_of_its_spin_eV": 0.13}, "ground_state": {"method": "r²SCAN+U+rVV10", "program": "dft", "energy_above_hull_meV_per_atom": 230, "magnetic_order": "antiferromagnetic"}, "notes_on_the_results": {"notes": ["Electrons: 4.27 mₑ along c, 600 along b and 640 along a, with a harmonic mean of 12.6. Within the layers the mass runs from 4.27 mₑ along c to 640 along a, with a harmonic mean of 8.49, or 7.88 with the heavier counted as 50. Their density-of-states mass, with all bands and valleys, is 25.5 mₑ. Two bands of one spin meet at the edge.", "Holes: 7.94 mₑ along c, 26.6 along a and 74 along b, with a harmonic mean of 16.9. Within the layers the mass runs from 7.94 mₑ along c to 26.6 along a, with a harmonic mean of 12.2. Their density-of-states mass, with all bands and valleys, is 10.9 mₑ. At the edge's own wavevector, the next band of its spin lies 0.31 eV lower. Among the states within 0.1 eV of the edge, that vertical distance falls to about 0.13 eV.", "The gap of these bands, 1.52 eV, is well under HSE06's, 2.71, but HSE06 can overstate the gaps of such compounds, so either may be the nearer.", "The magnetic cell is twice as large as the crystal's primitive cell. That folds the bands, so the next band can be the same one, brought from another wavevector."], "on_the_method": {"known_error": "We have no test on magnets or on bands as narrow as its electrons' and holes', whose masses depend strongly on the functional and the U, and whose real carriers often hop as small polarons."}}, "run_times": {"this_property": ["r²SCAN+U+rVV10 single point with band energies, 5 runs (32 atoms, 96 k-points, spin-polarised): from 80 s (bands at 40 k-points) to 4.5 min (bands at 320 k-points) on 16 vCPUs (AMD EPYC), summing to 17 min.", "BoltzTraP2, band interpolation and Boltzmann transport (32 atoms, 16 bands, 422 irreducible k-points): 7 s on 4 vCPUs (AMD EPYC).", "Together these used 4.5 vCPU-hours."]}}